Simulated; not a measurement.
{"formula": "Sc5NS4", "space_group": "I4/mmm", "property": "band gap", "method": {"name": "HSE06, without phonons or spin–orbit coupling", "program": "dft", "known_error": "In our tests HSE06 closed several narrow gaps, of up to 0.3 eV, and an optical one of 0.75 eV. A zero can also be false where the real crystal has a lower symmetry."}, "notes": ["The calculation keeps the crystal's symmetry, so it could miss a gap that needs orbitals or charges to order, or atoms to pair."], "structure": {"cell": {"a": 3.588, "c": 25.798}, "sites": [["Sc", "2a", 0, 0, 0], ["Sc", "4e", 0, 0, 0.2036], ["Sc", "4e", 0, 0, 0.4182], ["N", "2b", 0, 0, 0.5], ["S", "4e", 0, 0, 0.0986], ["S", "4e", 0, 0, 0.3047]], "relaxed_in": "r²SCAN", "starting_structure": "a calculated one from the Alexandria database"}, "values": {"band_gap_eV": 0.0}, "ground_state": {"method": "r²SCAN", "program": "dft", "energy_above_hull_meV_per_atom": 93, "band_gap_eV": 0.0, "magnetic_order": "none"}, "run_times": {"this_property": ["HSE06 single point with band energies (10 atoms, 144 k-points, bands at 6 k-points): 28 s on 16 vCPUs (Intel Xeon)."]}}